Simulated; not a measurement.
{"material": "amorphous Hf₆₀Ba₃₅Sc₅ oxide", "nominal_atomic_percent": {"Ba": 13.33, "Hf": 22.86, "O": 61.9, "Sc": 1.9}, "how_its_cells_were_made": "The learned potential PET-MAD-S 1.6 cooled 6 melts of about 101 atoms (starting temperature 4500 K) at 99 K/ps, with its pressure corrected to DFT's, to 45% of their starting temperature, and then to 300 K in a few ps. VASP, in r²SCAN+rVV10 without spin, then relaxed each glass's atoms and volume at 0 K. Springs kept the hot anions from pairing. So fast a quench leaves more disorder than a real glass has, and the composition may really crystallise or unmix.", "cell": "Number 6 of 6. One cell's values scatter about the glass's.", "atoms_in_the_cell": {"Ba": 13, "Hf": 23, "O": 62, "Sc": 2}, "structure": {"method": "A learned potential's quench, last relaxed in r²SCAN+rVV10 by our DFT code.", "cubic_cell_side_angstrom": 11.695, "positions_angstrom": {"Ba": [[5.19, 6.94, 1.83], [8.57, 8.86, 1.09], [2.33, 1.82, 9.3], [7.97, 0.3, 3.9], [5.52, 7.46, 6.34], [2.2, 3.58, 5.28], [6.12, 3.55, 6.69], [7.92, 5.1, 10.21], [9.96, 9.38, 5.49], [4.53, 11.2, 7.36], [1.91, 7.49, 0.2], [9.73, 1.51, 11.36], [4.39, 4.72, 10.71]], "Hf": [[2.0, 3.9, 1.12], [6.1, 1.39, 9.78], [11.57, 10.25, 2.36], [8.64, 6.28, 3.99], [5.26, 8.2, 9.92], [0.27, 5.07, 9.5], [8.92, 6.42, 7.13], [10.65, 4.75, 0.63], [2.41, 0.73, 1.77], [1.81, 8.96, 8.42], [11.6, 6.72, 3.02], [5.51, 2.12, 1.08], [5.39, 10.66, 0.15], [2.19, 8.47, 4.96], [4.69, 10.48, 3.41], [2.85, 5.93, 7.75], [11.13, 11.04, 8.1], [7.62, 3.93, 2.35], [9.57, 3.42, 4.98], [8.08, 9.65, 9.03], [10.64, 8.0, 9.51], [1.5, 11.6, 5.23], [8.67, 1.14, 7.86]], "O": [[4.57, 0.13, 10.36], [0.68, 5.48, 1.63], [7.24, 11.65, 8.85], [10.87, 10.94, 0.58], [1.43, 6.87, 9.04], [4.46, 0.21, 1.67], [3.94, 8.65, 4.01], [2.45, 1.25, 6.25], [1.46, 1.0, 11.67], [10.42, 6.07, 8.47], [6.72, 0.63, 0.11], [1.78, 10.46, 1.27], [5.95, 6.69, 11.04], [7.75, 4.35, 4.37], [6.79, 2.06, 2.62], [3.52, 2.49, 0.8], [7.52, 6.22, 2.39], [6.08, 9.85, 2.04], [8.77, 3.98, 0.72], [4.85, 2.06, 8.37], [9.42, 2.49, 3.21], [7.68, 2.53, 8.89], [1.66, 4.29, 10.84], [11.48, 3.01, 4.82], [5.73, 10.99, 4.92], [0.72, 8.95, 10.26], [10.09, 5.23, 2.77], [0.04, 8.26, 1.8], [2.52, 7.62, 6.77], [6.75, 9.64, 10.72], [10.05, 10.14, 9.64], [4.35, 6.54, 8.86], [6.4, 8.76, 8.28], [2.32, 10.08, 6.34], [1.59, 4.35, 8.03], [11.43, 11.57, 6.18], [9.03, 10.9, 7.34], [10.4, 1.17, 8.78], [8.57, 2.09, 6.08], [3.27, 5.37, 1.24], [0.54, 0.4, 3.14], [9.97, 7.68, 3.67], [0.75, 9.62, 4.23], [7.33, 5.54, 7.71], [9.81, 5.36, 5.63], [4.32, 8.94, 11.59], [1.86, 2.61, 2.77], [6.03, 2.96, 11.01], [10.59, 3.92, 10.4], [11.58, 9.03, 7.68], [11.53, 3.06, 1.12], [3.69, 9.22, 8.91], [7.92, 7.34, 5.52], [9.71, 10.39, 3.02], [4.04, 5.15, 6.35], [5.84, 4.15, 1.57], [2.98, 11.52, 3.71], [11.17, 6.39, 11.01], [1.35, 6.75, 4.36], [8.88, 7.99, 10.39], [9.11, 8.25, 7.87], [1.27, 11.11, 8.97]], "Sc": [[0.83, 10.83, 11.19], [11.49, 2.25, 2.98]]}}, "density": {"method": "The volume that VASP's r²SCAN+rVV10 gave after the learned potential's quench.", "known_error": "It was 4% from the measured density (root mean square) in 45 oxide glasses and dense films.", "g_per_cm3": 7.24}, "thermal_conductivity": {"method": "Calculated by the harmonic theory of Allen and Feldman, in r²SCAN+rVV10 without spin, by our plane-wave PAW DFT code. That relaxed the cell's atoms again at its volume, to 0.003 eV/Å, and found its force constants by perturbation theory, at 500 eV and Γ. They were interpolated to 4×4×4 wavevectors, with the long-ranged forces of the Born charges. A mode's diffusivity sums its couplings to the others by the heat flux, and we gave that sum's delta function a Gaussian's standard deviation of 0.94 meV, which is four spacings of the lower half of the modes. The modes have Bose–Einstein statistics, and the structure is frozen at every temperature. Anharmonicity, the long free paths of sound waves, any electrons' heat and a film's interfaces are left out.", "known_error": "It usually reads low, and it failed its check on films. For about 55 bulk oxide glasses at room temperature, it gave a median 0.8 of the measured value, and 0.65 to 1.1 for eight in ten. About a quarter of those were measured as diffusivities, which we multiplied by our own heat capacities. For 19 oxide and nitride films the median was 0.8 too, but that range was 0.5 to 1.6, and it predicted the changes between one laboratory's films no better than assuming none. In–Zn and In–Ga–Zn oxides read 0.45 to 0.75, and no oxide of Hf or Zr could be checked. Other temperatures are nearly unchecked, and the cold values can be much lower still, as Si₃N₄'s was at 100 K.", "at_300_k_w_per_m_k": 0.566, "along_x_y_and_z_at_300_k_w_per_m_k": [0.588, 0.554, 0.557], "by_temperature_w_per_m_k": {"100 K": 0.316, "150 K": 0.41, "200 K": 0.481, "250 K": 0.531, "300 K": 0.566, "400 K": 0.61, "500 K": 0.634, "600 K": 0.649}}, "dielectric_response": {"method": "Perturbation theory in r²SCAN+rVV10 by our DFT code, on a shifted 2×2×2 mesh, with the ions' part from the harmonic modes at Γ. One soft mode can dominate that part in a cell.", "known_error": "These weren't themselves checked against measurements. In 356 oxide cells both constants were a median 2% above those of a method in VASP, whose static constant erred by about 25% against measured oxides. That one was 1.6 to 1.8 times too high for five of nine films with much La or Zr, and only 0.4 to 0.6 of the four highest measured constants, those of Nb₂O₅, SrTa₂O₆, LaLuO₃ and a bismuth borate.", "electronic_dielectric_constant": 3.72, "static_dielectric_constant": 15.9, "mean_born_charges_e": {"Ba": 2.77, "Hf": 4.48, "O": -2.35, "Sc": 3.4}}, "run_times": ["r²SCAN+rVV10 relaxation, perturbation theory with a field and Allen–Feldman sums in our DFT code (100 atoms): 885 s on 16 vCPUs (AMD EPYC)."]}